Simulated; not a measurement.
{"material": "amorphous Ta₀.₆Sc₀.₄O₂.₁ on monolayer MoS₂", "family": "amorphous insulators on monolayer channels", "design": {"channel": "MoS2", "host": "Ta", "guest": "Sc", "share": 0.4, "nitrogen": 0}, "what": "one cell of amorphous Ta₀.₆Sc₀.₄O₂.₁", "formula": "Sc13Ta19O67", "method": "Quenched from the melt with the learned potential PET-MAD, which also gave the vibrations, and relaxed with its cell in r²SCAN (our DFT code). The gap with vibrations is from one snapshot, so its difference from the gap at rest is noisy. A gap is at Γ. It passes over one filled level for every 20 anions, and up to as many empty ones that are spread over fewer than ten atoms. The optical permittivity is from r²SCAN in VASP.", "check_against_measurements": {"summary": "This method failed its check, against 20 barriers for holes by photoemission on MoS₂ and WS₂ of one or more layers. A change of insulator was 1.31 eV off (root mean square), where 0.5 was allowed and predicting no change gives 1.28. The values were 1.0 eV off, and the worst, one each of TiO₂ and ZnO, 2.5 eV. Three changes of channel on silica were 0.95 eV off, against 0.57. Six conduction edges by internal photoemission were from 0.4 eV too low to 1.4 eV too high. These figures are from before hydrogen was tethered to the anions in the melt. The channel's gap, which the barrier for electrons subtracts, is unchecked, as are the density, the permittivity and the bonds.", "properties": {}}, "caveats": ["By our own rule, a cell is partly crystallised if its cations' strongest Bragg peak is over half a perfect crystal's. Glassy ones have 0.15 to 0.4 of it, and some lie between.", "The hybrid's gaps of these glasses can miss those of real films by about 2 eV either way. Silica's is 9.9 eV against a measured 8.9 (Afanas'ev and Stesmans, 2000)."], "quench_ps": 14.4, "partly_crystallised": false, "density_g_cm3": 6.1, "optical_permittivity_zz": 3.961, "gap_ev": {"r2scan": 4.26, "hse06": 5.38, "dielectric_dependent_pbe0": 6.173, "dielectric_dependent_pbe0_with_vibrations": 5.889}, "cations": {"Sc": {"anions_around": 6.0, "median_bond_angstrom": 2.118}, "Ta": {"anions_around": 5.684, "median_bond_angstrom": 1.966}}, "largest_force_left_ev_angstrom": 0.051, "structure_from_learned_potential": {"lattice_angstrom": [[11.127, 0.0, 0.0], [0.0, 11.127, 0.0], [0.0, 0.0, 11.127]], "sites_fractional": [["O", 0.121, 0.3645, 0.7969], ["Sc", 0.8202, 0.8405, 0.401], ["Ta", 0.369, 0.5809, 0.1648], ["Sc", 0.1592, 0.1708, 0.6428], ["O", 0.5138, 0.512, 0.0966], ["O", 0.9617, 0.0097, 0.9803], ["O", 0.1177, 0.8361, 0.8962], ["Sc", 0.6134, 0.8355, 0.1309], ["Sc", 0.3383, 0.153, 0.9265], ["O", 0.4315, 0.6296, 0.3207], ["O", 0.4963, 0.8307, 0.4458], ["O", 0.1692, 0.0238, 0.5372], ["Ta", 0.5939, 0.2047, 0.7219], ["Ta", 0.4801, 0.3316, 0.0932], ["O", 0.8479, 0.543, 0.9305], ["O", 0.8776, 0.3412, 0.745], ["O", 0.7087, 0.1645, 0.858], ["O", 0.5011, 0.1565, 0.0139], ["Ta", 0.396, 0.8132, 0.7066], ["O", 0.1048, 0.5817, 0.3575], ["Ta", 0.5304, 0.5226, 0.7177], ["Sc", 0.287, 0.8028, 0.0179], ["O", 0.7844, 0.1432, 0.1246], ["O", 0.3276, 0.4218, 0.1911], ["O", 0.8956, 0.6899, 0.3162], ["O", 0.6575, 0.0628, 0.6479], ["O", 0.5998, 0.3789, 0.7722], ["O", 0.0162, 0.6549, 0.1279], ["O", 0.6794, 0.7695, 0.3003], ["Ta", 0.4241, 0.1215, 0.2763], ["O", 0.7905, 0.2363, 0.3324], ["O", 0.8464, 0.48, 0.1645], ["Ta", 0.7616, 0.6132, 0.2462], ["O", 0.238, 0.7175, 0.1943], ["O", 0.7101, 0.8187, 0.56], ["O", 0.0255, 0.1543, 0.1868], ["O", 0.3412, 0.9807, 0.2798], ["Ta", 0.1298, 0.8674, 0.5397], ["O", 0.4605, 0.9521, 0.6445], ["O", 0.0221, 0.1264, 0.7747], ["O", 0.5818, 0.0225, 0.1924], ["O", 0.6889, 0.5641, 0.6143], ["Ta", 0.1231, 0.0124, 0.8965], ["O", 0.3582, 0.3384, 0.9612], ["O", 0.7543, 0.0063, 0.4423], ["O", 0.2379, 0.0577, 0.7801], ["Sc", 0.2443, 0.4794, 0.8931], ["O", 0.8452, 0.792, 0.8496], ["O", 0.1367, 0.4398, 0.0406], ["Sc", 0.7319, 0.713, 0.7184], ["O", 0.0582, 0.8895, 0.1927], ["O", 0.0533, 0.3569, 0.2621], ["Ta", 0.5977, 0.9542, 0.5295], ["O", 0.1451, 0.1855, 0.9675], ["O", 0.6352, 0.3432, 0.0252], ["O", 0.0245, 0.8465, 0.675], ["O", 0.4589, 0.153, 0.7887], ["O", 0.942, 0.4668, 0.4861], ["O", 0.9406, 0.33, 0.0083], ["Sc", 0.1697, 0.2836, 0.1267], ["O", 0.8202, 0.9601, 0.2441], ["O", 0.6651, 0.9413, 0.9882], ["O", 0.5555, 0.0776, 0.4078], ["O", 0.5493, 0.2504, 0.2337], ["O", 0.3582, 0.2161, 0.3998], ["Ta", 0.0794, 0.7249, 0.2865], ["Ta", 0.9909, 0.7371, 0.8049], ["Ta", 0.385, 0.3394, 0.5186], ["Ta", 0.9566, 0.0095, 0.1469], ["O", 0.3088, 0.6154, 0.0039], ["Sc", 0.3685, 0.8088, 0.3136], ["O", 0.4439, 0.7844, 0.1313], ["O", 0.0693, 0.5995, 0.8857], ["Sc", 0.679, 0.5189, 0.9817], ["O", 0.5137, 0.7041, 0.6551], ["Sc", 0.8868, 0.2958, 0.1909], ["O", 0.2526, 0.4315, 0.4556], ["Sc", 0.5576, 0.6439, 0.4569], ["O", 0.0812, 0.2675, 0.515], ["O", 0.6215, 0.6154, 0.8376], ["Ta", 0.9917, 0.2788, 0.8488], ["O", 0.3035, 0.2812, 0.6455], ["O", 0.2116, 0.794, 0.4039], ["O", 0.5392, 0.2666, 0.5709], ["O", 0.001, 0.8402, 0.4269], ["O", 0.3906, 0.8202, 0.869], ["O", 0.247, 0.7793, 0.6402], ["Ta", 0.6619, 0.1045, 0.0055], ["O", 0.6684, 0.5368, 0.3569], ["O", 0.4726, 0.4948, 0.5482], ["O", 0.6959, 0.6678, 0.0959], ["Ta", 0.085, 0.4066, 0.4213], ["Ta", 0.7063, 0.0969, 0.3019], ["Sc", 0.8486, 0.4763, 0.6298], ["O", 0.2547, 0.9889, 0.0045], ["O", 0.9037, 0.6367, 0.6901], ["O", 0.3317, 0.1963, 0.1498], ["O", 0.3758, 0.5282, 0.7762], ["Ta", 0.9838, 0.5243, 0.0291]]}, "structure_after_r2scan": {"lattice_angstrom": [[11.098, -0.008, -0.11], [-0.008, 10.938, 0.341], [-0.11, 0.341, 11.436]], "sites_fractional": [["O", 0.1323, 0.3812, 0.8021], ["Sc", 0.8218, 0.8383, 0.3968], ["Ta", 0.3912, 0.5839, 0.1654], ["Sc", 0.1528, 0.1613, 0.6439], ["O", 0.5319, 0.5138, 0.0941], ["O", 0.951, 0.0297, 0.9828], ["O", 0.0798, 0.8503, 0.884], ["Sc", 0.6235, 0.8518, 0.1409], ["Sc", 0.3364, 0.1551, 0.9256], ["O", 0.4439, 0.6232, 0.3199], ["O", 0.4994, 0.8185, 0.4491], ["O", 0.1588, 0.0093, 0.5554], ["Ta", 0.5847, 0.182, 0.7128], ["Ta", 0.4826, 0.3323, 0.0895], ["O", 0.8731, 0.5989, 0.9389], ["O", 0.8844, 0.3559, 0.7548], ["O", 0.7131, 0.1735, 0.8394], ["O", 0.5013, 0.1618, 0.0153], ["Ta", 0.3975, 0.811, 0.7103], ["O", 0.0979, 0.5843, 0.371], ["Ta", 0.5276, 0.5166, 0.7177], ["Sc", 0.308, 0.8097, 0.0248], ["O", 0.7821, 0.1516, 0.1206], ["O", 0.3531, 0.4195, 0.1896], ["O", 0.8988, 0.697, 0.3011], ["O", 0.6555, 0.0389, 0.6498], ["O", 0.5709, 0.3574, 0.7568], ["O", 0.0399, 0.6459, 0.1404], ["O", 0.6759, 0.7566, 0.3092], ["Ta", 0.4172, 0.119, 0.2821], ["O", 0.7886, 0.2365, 0.323], ["O", 0.84, 0.4871, 0.1506], ["Ta", 0.7648, 0.6138, 0.2465], ["O", 0.2486, 0.7197, 0.2029], ["O", 0.7159, 0.8079, 0.5473], ["O", 0.0179, 0.1541, 0.1875], ["O", 0.3293, 0.9794, 0.2878], ["Ta", 0.129, 0.8487, 0.5432], ["O", 0.4473, 0.9498, 0.6252], ["O", 0.0209, 0.1401, 0.7803], ["O", 0.5635, 0.0134, 0.2093], ["O", 0.6765, 0.5581, 0.6061], ["Ta", 0.1117, 0.017, 0.9014], ["O", 0.3675, 0.345, 0.9579], ["O", 0.748, 0.0026, 0.4335], ["O", 0.2326, 0.0678, 0.793], ["Sc", 0.2513, 0.4944, 0.8972], ["O", 0.8258, 0.8065, 0.8192], ["O", 0.1527, 0.4378, 0.0465], ["Sc", 0.7231, 0.7104, 0.7107], ["O", 0.0413, 0.8891, 0.1884], ["O", 0.0461, 0.3621, 0.259], ["Ta", 0.5966, 0.9448, 0.5249], ["O", 0.142, 0.194, 0.9712], ["O", 0.6447, 0.3405, 0.0207], ["O", 0.0274, 0.8029, 0.6673], ["O", 0.4606, 0.1264, 0.7969], ["O", 0.9332, 0.4628, 0.4824], ["O", 0.9451, 0.3473, 0.007], ["Sc", 0.1637, 0.2742, 0.1293], ["O", 0.801, 0.9566, 0.2365], ["O", 0.6694, 0.9674, 0.0025], ["O", 0.5505, 0.0782, 0.4106], ["O", 0.5551, 0.2406, 0.2298], ["O", 0.3561, 0.2191, 0.3949], ["Ta", 0.089, 0.7299, 0.2895], ["Ta", 0.9688, 0.7243, 0.8126], ["Ta", 0.3801, 0.3373, 0.5154], ["Ta", 0.9396, 0.015, 0.1434], ["O", 0.3169, 0.6233, 0.0131], ["Sc", 0.3715, 0.8038, 0.3194], ["O", 0.4546, 0.786, 0.1334], ["O", 0.0865, 0.6042, 0.8967], ["Sc", 0.7015, 0.53, 0.994], ["O", 0.5307, 0.7149, 0.6779], ["Sc", 0.8816, 0.3009, 0.1871], ["O", 0.2446, 0.4241, 0.4454], ["Sc", 0.5761, 0.6347, 0.4501], ["O", 0.0728, 0.2606, 0.5139], ["O", 0.6423, 0.581, 0.8344], ["Ta", 0.0046, 0.2929, 0.8551], ["O", 0.2995, 0.274, 0.6395], ["O", 0.2154, 0.7908, 0.406], ["O", 0.5325, 0.2509, 0.5641], ["O", 0.0031, 0.8354, 0.4239], ["O", 0.3833, 0.834, 0.8667], ["O", 0.2576, 0.7624, 0.6361], ["Ta", 0.6665, 0.1354, 0.991], ["O", 0.6815, 0.5227, 0.3584], ["O", 0.4629, 0.493, 0.5536], ["O", 0.7003, 0.6827, 0.0995], ["Ta", 0.0744, 0.4036, 0.4167], ["Ta", 0.6936, 0.101, 0.296], ["Sc", 0.8396, 0.4727, 0.6221], ["O", 0.245, 0.9866, 0.0085], ["O", 0.8884, 0.6211, 0.7006], ["O", 0.3329, 0.1973, 0.1472], ["O", 0.3789, 0.5502, 0.7807], ["Ta", 0.0023, 0.5308, 0.0373]]}, "run_times": ["r²SCAN and HSE06 on the channel in our DFT code, 2 runs (3 to 12 atoms): 8 to 30 s each on 16 vCPUs (AMD EPYC, Intel Xeon).", "melt, quench and vibrations of the glass with PET-MAD, 6 runs (99 atoms): 2,067 to 2,148 s each on 4 vCPUs (AMD EPYC).", "r²SCAN relaxation of the glass in our DFT code, 6 runs (99 atoms): 135 to 538 s each on 16 vCPUs (AMD EPYC, Intel Xeon).", "levels of the glass in our DFT code, once with HSE06 and twice with dielectric-dependent PBE0, 6 runs (99 atoms): 218 to 419 s each on 16 vCPUs (AMD EPYC).", "melt and quench of the film with PET-MAD, 16 runs (124 atoms): 1,950 to 2,430 s each on 4 vCPUs (AMD EPYC).", "relaxation of the sheet on the film with PET-MAD and D3, 16 runs (160 atoms): 234 to 647 s each on 4 vCPUs (AMD EPYC, Intel Xeon).", "r²SCAN+rVV10 relaxation of the stack in our DFT code, 16 runs (160 atoms): 65 to 120 s each on 16 vCPUs (AMD EPYC, Intel Xeon)."]}